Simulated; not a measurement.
{"series": "Exchange of OMe in B(OMe)3 with a co-reactant, in the gas", "what_changes": "the co-reactant", "about": "These values are gathered from the members' own records, and the series may have further members that aren't given here. A pair of members is compared in the methods that have both. The methods disagree on it if two put it in opposite orders, each by more than any stated margin, and it's otherwise too close to tell if one is within that margin. Signs are counted likewise. A percentage is null where the mean size is within the margin. Agreement between methods doesn't show that they're right.", "quantities": [{"quantity": "the reaction's enthalpy at 298 K, in kJ/mol", "methods_and_checks": ["Single points, in Gaussian bases, on PBE0-D3(BJ) structures, with shared vibrational and spin–orbit terms. CCSD(T) is in a triple-zeta basis, with MP2's correction to quadruple zeta. A member may never have been made. The check that follows covers only the members that are marked as within it. On 30 measured exchange enthalpies (nearly all the mean, per ligand, of replacing all of a centre's halides, methyls or hydrides with HF or water), ωB97M-V is off by a mean of 5 kJ/mol (11%), and passes the marks that were set beforehand."], "members": [{"member": "HF, which leaves F on the centre and gives H–OMe", "ωB97M-V": -11.7, "PBE0-D3(BJ)": -11.9, "r²SCAN-D4": -14.3, "ωB97M(2)": -10.0, "CCSD(T)": -8.9}, {"member": "NH3, which leaves NH2 on the centre and gives H–OMe", "ωB97M-V": 35.9, "PBE0-D3(BJ)": 31.6, "r²SCAN-D4": 36.7, "ωB97M(2)": 36.8, "CCSD(T)": 38.7}, {"member": "H2O, which leaves OH on the centre and gives H–OMe", "ωB97M-V": 5.7, "PBE0-D3(BJ)": 3.9, "r²SCAN-D4": 4.9, "ωB97M(2)": 6.4, "CCSD(T)": 7.3}, {"member": "H2S, which leaves SH on the centre and gives H–OMe", "ωB97M-V": 70.0, "PBE0-D3(BJ)": 61.1, "r²SCAN-D4": 66.3, "ωB97M(2)": 68.2, "CCSD(T)": 70.0}], "agreement": {"margin": 4.0, "all methods": {"on_each_member's_sign": {"agree": 3, "disagree": 0, "too_close_to_tell": 1}, "on_each_pair's_order": {"agree": 6, "disagree": 0}}, "PBE0-D3(BJ) against ωB97M-V": {"on_each_member's_sign": {"agree": 3, "disagree": 0, "too_close_to_tell": 1}, "on_each_pair's_order": {"agree": 6, "disagree": 0}, "mean_difference": -3.8, "mean_absolute_difference_as_percent_of_the_mean_size": 12.3, "mean_absolute_difference_in_changes_between_members_as_percent_of_their_mean_size": 10.4}, "r²SCAN-D4 against ωB97M-V": {"on_each_member's_sign": {"agree": 4, "disagree": 0}, "on_each_pair's_order": {"agree": 6, "disagree": 0}, "mean_difference": -1.57, "mean_absolute_difference_as_percent_of_the_mean_size": 6.4, "mean_absolute_difference_in_changes_between_members_as_percent_of_their_mean_size": 5.6}, "ωB97M(2) against ωB97M-V": {"on_each_member's_sign": {"agree": 4, "disagree": 0}, "on_each_pair's_order": {"agree": 6, "disagree": 0}, "mean_difference": 0.375, "mean_absolute_difference_as_percent_of_the_mean_size": 4.1, "mean_absolute_difference_in_changes_between_members_as_percent_of_their_mean_size": 3.9}, "CCSD(T) against ωB97M-V": {"on_each_member's_sign": {"agree": 4, "disagree": 0}, "on_each_pair's_order": {"agree": 6, "disagree": 0}, "mean_difference": 1.8, "mean_absolute_difference_as_percent_of_the_mean_size": 5.8, "mean_absolute_difference_in_changes_between_members_as_percent_of_their_mean_size": 3.5}}}, {"quantity": "the saddle point's enthalpy over the separate reactants at 298 K, in kJ/mol", "methods_and_checks": ["Single points, in Gaussian bases, on PBE0-D3(BJ) structures, with shared vibrational and spin–orbit terms. CCSD(T) is in a triple-zeta basis, with MP2's correction to quadruple zeta. A member may never have been made. The check that follows covers only the members that are marked as within it. A check on 9 measured activation energies (of β-hydride elimination from alkyls of B, Al and Ga, and of the decay of SiH4, Si2H6 and GeH4) missed its marks, as only 5 gave a saddle in PBE0. With ωB97M-V added for such saddles, 9 of the same cases give one, and ωB97M-V is off by a mean of 10 kJ/mol (6.3%), and most on Si2H6, whose saddle lies under its products. Its changes between like molecules are 83% off, and too few are clear for a verdict. Any complex of the two reactants isn't calculated here. Where a Lewis acid meets a base such as NH3 or H2O, the barrier from their complex can be higher by 100 kJ/mol or more."], "members": [{"member": "HF, which leaves F on the centre and gives H–OMe", "ωB97M-V": 66.2, "PBE0-D3(BJ)": 65.3, "r²SCAN-D4": 56.6, "ωB97M(2)": 72.0, "CCSD(T)": 75.5}, {"member": "NH3, which leaves NH2 on the centre and gives H–OMe", "ωB97M-V": 102.8, "PBE0-D3(BJ)": 92.9, "r²SCAN-D4": 93.8, "ωB97M(2)": 105.9, "CCSD(T)": 106.5}, {"member": "H2O, which leaves OH on the centre and gives H–OMe", "ωB97M-V": 91.2, "PBE0-D3(BJ)": 85.0, "r²SCAN-D4": 81.9, "ωB97M(2)": 95.8, "CCSD(T)": 96.6}, {"member": "H2S, which leaves SH on the centre and gives H–OMe", "ωB97M-V": 117.6, "PBE0-D3(BJ)": 102.7, "r²SCAN-D4": 100.4, "ωB97M(2)": 120.8, "CCSD(T)": 121.4}], "agreement": {"margin": 4.0, "all methods": {"on_each_member's_sign": {"agree": 4, "disagree": 0}, "on_each_pair's_order": {"agree": 6, "disagree": 0}}, "PBE0-D3(BJ) against ωB97M-V": {"on_each_member's_sign": {"agree": 4, "disagree": 0}, "on_each_pair's_order": {"agree": 6, "disagree": 0}, "mean_difference": -7.97, "mean_absolute_difference_as_percent_of_the_mean_size": 8.4, "mean_absolute_difference_in_changes_between_members_as_percent_of_their_mean_size": 27.6}, "r²SCAN-D4 against ωB97M-V": {"on_each_member's_sign": {"agree": 4, "disagree": 0}, "on_each_pair's_order": {"agree": 6, "disagree": 0}, "mean_difference": -11.3, "mean_absolute_difference_as_percent_of_the_mean_size": 11.9, "mean_absolute_difference_in_changes_between_members_as_percent_of_their_mean_size": 15.0}, "ωB97M(2) against ωB97M-V": {"on_each_member's_sign": {"agree": 4, "disagree": 0}, "on_each_pair's_order": {"agree": 6, "disagree": 0}, "mean_difference": 4.18, "mean_absolute_difference_as_percent_of_the_mean_size": 4.4, "mean_absolute_difference_in_changes_between_members_as_percent_of_their_mean_size": 5.7}, "CCSD(T) against ωB97M-V": {"on_each_member's_sign": {"agree": 4, "disagree": 0}, "on_each_pair's_order": {"agree": 6, "disagree": 0}, "mean_difference": 5.55, "mean_absolute_difference_as_percent_of_the_mean_size": 5.9, "mean_absolute_difference_in_changes_between_members_as_percent_of_their_mean_size": 11.1}}}]}